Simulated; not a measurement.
{"formula": "TaRhPd", "space_group": "I4mm", "property": "plasma frequency and Fermi velocity", "method": {"name": "r²SCAN", "program": "The DFT code and BoltzTraP2 26.3.1", "known_error": "In our tests on 28 metals, its plasma frequencies missed the measured ones by 13% in the median and were mostly too high, most of all in the magnets Fe and FeSn, at 1.7 and 2.6 times the measured."}, "notes": ["BoltzTraP2 interpolated the bands from 387 irreducible k-points. The sums over the Fermi surface are at 300 K, without spin–orbit coupling. The plasma frequency is Drude's, unscreened. All electrons are taken to have one mean free path λ, which isn't calculated. Correlations that make electrons heavier are left out."], "structure": {"cell": {"a": 3.281, "c": 8.674}, "sites": [["Ta", "2a", 0, 0, 0], ["Rh", "2a", 0, 0, 0.352], ["Pd", "2a", 0, 0, 0.6683]], "relaxed_in": "r²SCAN", "starting_structure": "a calculated one from the Alexandria database"}, "values": {"plasma_frequency_eV": 4.02, "rms_fermi_velocity_1e5_m_per_s": 4.15, "resistivity_times_mean_free_path_1e-16_ohm_m2": 14.3, "lowest_plasma_frequency_eV": 3.43, "highest_plasma_frequency_eV": 4.29, "resistivity_times_mean_free_path_along_best_axis_1e-16_ohm_m2": 12.0, "resistivity_times_mean_free_path_along_worst_axis_1e-16_ohm_m2": 23.3}, "ground_state": {"method": "r²SCAN", "program": "dft", "energy_above_hull_meV_per_atom": 57, "magnetic_order": "none"}, "notes_on_the_results": {"notes": ["The plasma frequency is 4.29 eV in the ab plane and 3.43 along c, with a root mean square of 4.02. On their own k-mesh, these sums have 0.56 states per eV and atom at the Fermi level.", "The resistivity times λ is 12.0 × 10⁻¹⁶ Ω m² in the ab plane and 23.3 along c, with a harmonic mean of 14.3."]}, "run_times": {"this_property": ["r²SCAN single point with band energies, 3 runs (3 atoms, 864 k-points): from 13 s (bands at 153 k-points) to 21 s (bands at 387 k-points) on 4 vCPUs (Intel Xeon), summing to 53 s.", "BoltzTraP2, band interpolation and Boltzmann transport, 2 runs (3 atoms, 2 bands): 6 s (387 irreducible k-points) and 7 s (153 irreducible k-points) on 4 vCPUs (AMD EPYC).", "Together these used 4.4 vCPU-minutes."]}}